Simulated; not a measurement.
{"property": "formation energy and charge levels of a defect in a 2D semiconductor or insulator", "host": "monolayer SnSe₂ (1T)", "formula": "SnSe2", "defect": "As on a site of Sn", "symbol": "As_Sn", "series": ["Atoms on a site of Sn, in monolayer SnSe₂, with what is put in changing", "Monolayers with As on the site of a cation, with the host changing"], "method": "Plane-wave PAW DFT in our DFT code, on a free-standing monolayer that repeats only in its plane, with no symmetry and no vibrations. r²SCAN+rVV10 made 56 rough relaxations in a cell of 36 sites at one k-point, from different sites, remade bonds, random moves and net spins, and from the lowest neutral shapes among 120 relaxations in the learned potential PET-MAD and in another. r²SCAN+rVV10 relaxed the lowest few at each charge in the main cell of 108 sites at Γ, and HSE06, which has no dispersion here, relaxed the lowest few of those, and each charge's shape at the next. r²SCAN+rVV10 also tried HSE06's lowest. rev-vdW-DF2 relaxed only r²SCAN+rVV10's lowest, or failing that HSE06's. Each of these three functionals has its own lattice, which is held. Forces were brought under 0.025 eV/Å. The charges from −2 to +2 were tried. The screened hybrid is a single point on HSE06's structure. It is r²SCAN with a share of exact exchange that follows the sheet's calculated screening, from 10% at short range to 100% at long range. Spin–orbit coupling is only in the values that name it, which are single points with any moment along the normal. Each listed charge's lowest state in the main cell was tested by our DFT code's search for lower electronic states. A charged cell is corrected to a lone defect by our own form of the dielectric-slab correction (after Komsa and others, Phys. Rev. X 4, 031044), with r²SCAN+rVV10's static polarisabilities and the far atoms' potentials.", "lab_check_and_known_error": "This kind missed its lab check for levels, sites and ionisation energies, and passed it for the type of doping. The levels were measured by tunnelling in Mo and W dichalcogenides on substrates, while these sheets are free, and are themselves uncertain by 0.1 to 0.35 eV. With spin–orbit shifts added, HSE06's one-electron levels missed 21 measured depths by 0.30 eV on average (14% of the gap, against a mark of 10%), mostly by being shallower, and ordered 87% of clearly different pairs rightly. Its charge transition levels missed 12 by 0.29 eV (15%), the screened hybrid's by 0.27 (14%), and both ordered only 55% rightly. HSE06 had the measured type of doping in 24 of 26 cases, and the site, shape or spin in 10 of 14, some of them measured on thicker crystals, and two hosts' ionisation energies missed by 3% on average. Before doubtful measurements were set aside those were 25 of 29, 10 of 15 and, for three hosts, 6%. No formation energy was checked against a measurement. In r²SCAN+rVV10, and mostly in Mo and W dichalcogenides, a cell about twice as large moved formation energies and levels by 0.02 eV on average (under 1% of the mean energy or gap), though a shallow carrier's can move by 0.2. In that functional VASP repeated 49 formation energies to 0.02 eV on average (0.7% of their mean size), and 99 levels to under 0.01 eV (0.3% of the gap). In 59 cases from across this kind, a search with three times the starts found an HSE06 state that was over 0.1 eV lower (4% of a typical gap) at 10 of 195 charges, by up to 0.85 eV, though at none in a Mo or W dichalcogenide.", "definitions": "A defect counts as named while its guests stay near their sites and no other atom leaves its own by most of a bond. Other defects of the same atoms, such as swaps, weren't searched in full. Charge transition levels are thermodynamic, between the lowest shapes and spins found at each charge, and include the weakly screened energy of charging a sheet in vacuum. Of the band gaps, only the screened hybrid's and G₀W₀'s have that energy too, so a level just beyond another method's edge (a negative depth) can be inside a free sheet's gap. The screened hybrid's depths can be a few tenths of an eV too large, as its gap is mostly wider than G₀W₀'s and lacks spin–orbit coupling. A substrate or a dielectric would narrow the gap, and make donors and acceptors shallower. A carrier spreads over the cell if its mean weight on the outer half of the atoms is over 60% of that on all. A charge that is only such a carrier isn't counted, and a method that doesn't hold a charge has no value for its levels. A defect that is positive at mid-gap acts as a donor, and one that is negative as an acceptor, while a neutral one may still be a deep trap. There two charges are given where a level lies within 0.1 eV, and a neutral defect's spread carrier counts as given up. The screening length is 2π times the in-plane polarisability. One-electron levels are Kohn–Sham eigenvalues above that method's valence band, aligned by the far atoms with no charge correction. They're among the ten bands on either side of the last filled one, less those that spread over the cell. Without spin or spin–orbit coupling each holds two electrons. HSE06's solid reservoirs have r²SCAN+rVV10's cells, which are scaled to its own minimum unless they hold layers, chains or molecules. In a limit that is rich in one of the host's elements, the monolayer sets the other's, and no further compound is considered. A method in which the monolayer is unstable against its elements has no such limits. Heights count from the bent sheet, and nearest atoms are in Å from the defect's middle, with z along the normal. Moments are Hirshfeld's. A small v is a vacancy.", "notes": ["As_Sn(+1) is counted, in r²SCAN+rVV10 and the runs that start from it, with another shape. There: One As lies on a site of Sn, with 6 Se at 2.57 Å.", "In r²SCAN+rVV10 the level to the charge +2 lies well inside the valence band, and isn't listed.", "At the charge -2, r²SCAN+rVV10 didn't hold a further electron at the defect."], "host_values": {"lattice_constants_Å": {"HSE06": [3.823], "r²SCAN+rVV10": [3.815], "rev-vdW-DF2": [3.848]}, "bonds_in_HSE06_Å": {"Sn–Se": [2.7]}, "band_gap_eV": {"HSE06": 1.52, "screened hybrid": 2.36, "r²SCAN+rVV10": 1.1, "rev-vdW-DF2": 0.71, "r²SCAN+rVV10 with spin–orbit coupling": 1.08, "G₀W₀ from r²SCAN, on HSE06's structure": 2.19}, "valence_band_from_the_vacuum_eV": {"HSE06": -6.58, "screened hybrid": -7.05, "r²SCAN+rVV10": -6.34, "rev-vdW-DF2": -6.17, "r²SCAN+rVV10 with spin–orbit coupling": -6.29}, "static_screening_length_in_r²SCAN+rVV10_Å": 57.8, "carriers_trapped_by_the_perfect_sheet": {"about": "In the same cells and methods, the sheet with no defect was searched for a pair of holes or of electrons that traps itself, from joined atoms and broken bonds, and in HSE06 for a single carrier, from a few distortions. A positive depth means that they are lower trapped than in the band, and a negative one that the state is metastable. No barrier to trapping was calculated, and none of this was checked against a measurement.", "states": [{"carriers": "two holes", "structure_in_HSE06": "Of the host's atoms, these have drawn together: Se–Se from 3.82 to 2.39 Å. Of the host's atoms, these have drawn apart: Se–Sn from 2.70 to 3.85 Å (×2). The sheet bends by 0.2 Å across the cell.", "transition": "(+2/0)", "above_the_valence_band_eV": {"HSE06": -0.08, "screened hybrid": 0.24, "r²SCAN+rVV10": -0.44}}]}, "formation_energy_eV_per_formula_unit": {"HSE06": -1.22, "r²SCAN+rVV10": -1.11, "rev-vdW-DF2": -0.81}}, "formation_energy_when_neutral_eV": {"from solid As (R-3m) and α-Sn": {"HSE06": 1.67, "r²SCAN+rVV10": 1.66, "rev-vdW-DF2": 1.35}, "on the two limits": "They are lower bounds, since a guest's own compounds with the host's elements may form first, which can raise them by several eV.", "Sn-rich, with As from solid As (R-3m)": {"HSE06": 1.67, "r²SCAN+rVV10": 1.66, "rev-vdW-DF2": 1.35}, "Se-rich, with As from solid As (R-3m)": {"HSE06": 0.45, "r²SCAN+rVV10": 0.55, "rev-vdW-DF2": 0.54}}, "charge_with_the_Fermi_level_at_mid_gap": {"HSE06": "0", "screened hybrid": "0", "r²SCAN+rVV10": "0", "rev-vdW-DF2": "0 or -1"}, "charges_stable_within_the_gap": {"HSE06": [1, 0, -1], "screened hybrid": [1, 0, -1]}, "charge_transition_levels": [{"transition": "(+1/0)", "caution": "Some of these results are doubtful; see the notes after them.", "from_the_vacuum_eV": {"HSE06": -6.09, "screened hybrid": -6.35, "r²SCAN+rVV10": -6.37, "rev-vdW-DF2": -6.41, "r²SCAN+rVV10 with spin–orbit coupling": -6.35}, "above_the_valence_band_eV": {"HSE06": 0.49, "screened hybrid": 0.7, "r²SCAN+rVV10": -0.04, "rev-vdW-DF2": -0.24, "r²SCAN+rVV10 with spin–orbit coupling": -0.06}, "below_the_conduction_band_eV": {"HSE06": 1.04, "screened hybrid": 1.67, "r²SCAN+rVV10": 1.14, "rev-vdW-DF2": 0.95, "r²SCAN+rVV10 with spin–orbit coupling": 1.13}, "notes_on_the_results": {"caution": ["At the charge +1, r²SCAN+rVV10 has another shape or spin than HSE06, and rev-vdW-DF2 starts from that."]}}, {"transition": "(0/-1)", "from_the_vacuum_eV": {"HSE06": -5.69, "screened hybrid": -5.73, "r²SCAN+rVV10": -5.68, "rev-vdW-DF2": -5.77, "r²SCAN+rVV10 with spin–orbit coupling": -5.66}, "above_the_valence_band_eV": {"HSE06": 0.89, "screened hybrid": 1.32, "r²SCAN+rVV10": 0.66, "rev-vdW-DF2": 0.4, "r²SCAN+rVV10 with spin–orbit coupling": 0.63}, "below_the_conduction_band_eV": {"HSE06": 0.63, "screened hybrid": 1.04, "r²SCAN+rVV10": 0.45, "rev-vdW-DF2": 0.31, "r²SCAN+rVV10 with spin–orbit coupling": 0.45}}], "agreement_of_the_methods": "HSE06, r²SCAN+rVV10 and rev-vdW-DF2 agree on the sign of the formation energy from the elements, and span 0.32 eV, or 19% of the largest. HSE06, screened hybrid, r²SCAN+rVV10 and rev-vdW-DF2 agree on its charge at mid-gap, though a level lies close to there. From the vacuum, the 4 functionals' (+1/0) levels span 0.32 eV, or 21% of HSE06's gap. From the vacuum, the 4 functionals' (0/-1) levels span 0.09 eV, or 6% of HSE06's gap.", "states": [{"charge": 1, "method": "HSE06", "net_spin_μB": 0, "structure": "One Se lies 0.55 Å beyond the sheet's outer plane of atoms, bridging two atoms, with 1 Se at 2.33 Å and 1 Sn at 2.62 Å. One As lies 0.21 Å along the normal and 0.23 Å sideways from a site of Sn, with 4 Se at 2.44, 2.53, 2.63 and 2.85 Å. From it, that site's other neighbours are 1 Se at 2.97 Å. A site of Se is empty, and around it Sn–Sn is 4.03 Å, against 3.82 Å in the perfect sheet. Those two sites are 2.71 Å apart. Of the host's atoms, these have drawn apart: Se–Sn from 2.70 to 3.45 Å. The sheet bends by 0.2 Å across the cell.", "Bader_charges_e": ["Se -0.28", "As +0.69"], "one_electron_levels_in_the_gap_eV": {"HSE06": ["0.08 (×2): filled, 88% on Se, 8% on Sn"], "r²SCAN+rVV10 with spin–orbit coupling": ["0.30 (×2): empty"]}, "charge_correction_eV": 0.56, "nearest_atoms": ["Se 1.12 -0.85 -2.10", "As -0.51 1.62 -0.27", "Se 3.41 -0.46 -1.93", "Se -0.61 3.46 1.34", "Se 1.30 2.67 -1.69", "Sn 1.21 -1.94 0.28", "Se -2.50 2.56 -1.70", "Se -2.50 0.31 1.49", "Se 1.41 0.40 1.46", "Sn -2.82 -1.97 0.36", "Se 1.25 -4.21 -1.37", "Sn 1.35 4.81 -0.11", "Se -2.49 -3.98 -1.34", "Sn -2.54 4.75 -0.15", "Sn 3.24 1.53 -0.09", "Sn -4.38 1.41 -0.07", "Se -4.41 -0.88 -1.52", "Se -0.67 -2.95 1.73"], "next_states_found": [{"higher_by_eV": {"HSE06": 0.22}, "net_spin_μB": 0, "structure": "One As lies on a site of Sn, with 6 Se at 2.55 Å."}]}, {"charge": 0, "method": "HSE06", "net_spin_μB": 1, "structure": "One As lies on a site of Sn, with 6 Se at 2.63 Å.", "largest_moments_μB": ["Se 0.13", "Se 0.13", "Se 0.12", "Se 0.12", "Se 0.12", "Se 0.12", "As 0.10"], "Bader_charges_e": ["As +0.74"], "one_electron_levels_in_the_gap_eV": {"HSE06": ["0.26: up, filled, 80% on Se, 13% on As, 7% on Sn", "0.87: down, empty, 78% on Se, 13% on As, 10% on Sn"], "r²SCAN+rVV10 with spin–orbit coupling": ["0.16: filled", "0.42: empty"]}, "nearest_atoms": ["As 0.00 0.00 0.00", "Se 0.00 -2.13 -1.54", "Se 1.84 1.07 -1.54", "Se -1.85 1.07 -1.54", "Se 1.85 -1.07 1.54", "Se 0.00 2.14 1.55", "Se -1.85 -1.07 1.55", "Sn -1.90 3.29 0.01", "Sn 1.90 -3.29 0.00", "Sn 3.79 0.00 0.00", "Sn 1.89 3.29 0.00", "Sn -3.80 0.00 0.01", "Sn -1.90 -3.28 0.01"], "next_states_found": [{"higher_by_eV": {"HSE06": 0.74}, "net_spin_μB": 1, "structure": "One Se lies 0.53 Å beyond the sheet's outer plane of atoms, bridging two atoms, with 1 Se at 2.33 Å and 1 Sn at 2.62 Å. One As lies 0.21 Å along the normal and 0.22 Å sideways from a site of Sn, with 4 Se at 2.44, 2.53, 2.62 and 2.85 Å. From it, that site's other neighbours are 1 Se at 2.96 Å. A site of Se is empty, and around it Sn–Sn is 4.02 Å, against 3.82 Å in the perfect sheet. Those two sites are 2.71 Å apart. Of the host's atoms, these have drawn apart: Se–Sn from 2.70 to 3.43 Å. The sheet bends by 0.2 Å across the cell."}]}, {"charge": -1, "method": "HSE06", "net_spin_μB": 0, "structure": "One As lies on a site of Sn, with 6 Se at 2.70 (×2), 2.71 (×3) and 2.73 Å.", "Bader_charges_e": ["As +0.74"], "one_electron_levels_in_the_gap_eV": {"HSE06": ["0.38: filled, 80% on Se, 12% on As, 8% on Sn"], "r²SCAN+rVV10 with spin–orbit coupling": ["0.31 (×2): filled"]}, "charge_correction_eV": 0.55, "nearest_atoms": ["As 0.00 0.00 0.00", "Se 0.00 -2.20 -1.56", "Se 1.91 1.11 -1.56", "Se -1.92 1.11 -1.57", "Se 1.92 -1.10 1.57", "Se -1.92 -1.11 1.57", "Se 0.00 2.23 1.58", "Sn 1.88 -3.26 0.01", "Sn -1.89 3.27 0.01", "Sn 3.77 0.00 0.00", "Sn -3.77 0.00 0.00", "Sn 1.88 3.27 0.01", "Sn -1.89 -3.26 0.01"]}], "run_times": ["r²SCAN+rVV10 single point in our DFT code (36 atoms): 18 s on 4 vCPUs (AMD EPYC).", "r²SCAN+rVV10 rough relaxations of the search, up to eight in turn, in our DFT code, 13 runs (36 atoms): 32 to 777 s each on 4 vCPUs (AMD EPYC 9755).", "relaxations with a learned potential, and not DFT (36 atoms): 4 s on one shared H100.", "relaxations with the learned potential PET-MAD, and not DFT (36 atoms): 76 s on 16 vCPUs (AMD EPYC).", "r²SCAN+rVV10 single point in our DFT code, 5 runs (108 atoms): 45 to 179 s each on 16 vCPUs (AMD EPYC, AMD EPYC 9755, Intel Xeon 6975P-C).", "r²SCAN+rVV10 relaxation in our DFT code, 9 runs (108 atoms): 151 to 747 s each on 16 vCPUs (AMD EPYC 9755, Intel Xeon 6975P-C).", "HSE06 single point in our DFT code (108 atoms): 14 s on one H200.", "HSE06 relaxation in our DFT code, 5 runs (108 atoms): 13 to 25 s each on one H100.", "HSE06 search for a lower electronic state in our DFT code, 3 runs (108 atoms): 35 to 41 s each on one H100.", "r²SCAN+rVV10 search for a lower electronic state in our DFT code, 4 runs (108 atoms): 252 to 479 s each on 16 vCPUs (AMD EPYC 9755, Intel Xeon 6975P-C).", "screened hybrid single point in our DFT code (108 atoms): 36 s on one H200.", "screened hybrid single point with a search for a lower electronic state in our DFT code, 3 runs (108 atoms): 47 to 103 s each on one H100.", "rev-vdW-DF2 single point in our DFT code (108 atoms): 47 s on 16 vCPUs (AMD EPYC).", "rev-vdW-DF2 relaxation with a search for a lower electronic state in our DFT code, 3 runs (108 atoms): 128 to 273 s each on 16 vCPUs (AMD EPYC 9755).", "r²SCAN+rVV10 spin–orbit single point in our DFT code (108 atoms): 14 s on one H200.", "r²SCAN+rVV10 spin–orbit single point with a search for a lower electronic state in our DFT code, 3 runs (108 atoms): 14 to 35 s each on one H100."]}